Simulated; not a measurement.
{"formula": "RhAuZn2", "space_group": "I4/mmm", "property": "electric field gradients and quadrupole couplings", "method": {"name": "r²SCAN", "program": "dft", "known_error": "These runs use's own PAW data, which differ from the ground state's."}, "notes": ["The gradients are for atoms at rest. Vzz is the tensor's principal value of largest size. A coupling is the size of eQVzz/h, for the isotope's tabulated quadrupole moment Q (Stone, IAEA, INDC(NDS)-0833, 2021).", "Spin–orbit coupling is left out, which can move the gradients at and beside Au. In our tests it moved some heavy elements' by next to nothing, and Bi's in Bi₂Se₃ by over half."], "caution": "Some of these results are doubtful; see the notes after them.", "values": {"sites": {"Rh": {"Vzz_1e21_V_per_m2": 4.81, "asymmetry": 0.0}, "Au": {"Vzz_1e21_V_per_m2": 19.2, "asymmetry": 0.0, "Vzz_axis": "along c", "isotope": "197Au", "quadrupole_coupling_size_MHz": 254, "highest_NQR_line_MHz": 127}, "Zn": {"Vzz_1e21_V_per_m2": -1.88, "asymmetry": 0.0, "isotope": "67Zn", "quadrupole_coupling_size_MHz": 5.55, "highest_NQR_line_MHz": 1.66}}}, "structure": {"cell": {"a": 4.077, "c": 6.872}, "sites": [["Rh", "2a", 0, 0, 0], ["Au", "2b", 0, 0, 0.5], ["Zn", "4d", 0, 0.5, 0.25]], "relaxed_in": "r²SCAN", "starting_structure": "a calculated one from the Open Quantum Materials Database"}, "ground_state": {"method": "r²SCAN", "program": "dft", "energy_above_hull_meV_per_atom": 33, "magnetic_order": "none"}, "notes_on_the_results": {"notes": ["By Löwdin's projections in the DFT code, Au's d orbitals hold 9.74 electrons, and dxy + dx²−y² − (dxz + dyz)/2 − dz² is −0.02, with z along the axis of Vzz. These counts move charge from anions to cations, so they compare only between sites with like neighbours, and to about 0.03 electron. A positive imbalance makes Vzz more positive, but uneven p orbitals, which aren't counted, often outweigh it.", "The gradient at Au is less sure than the known error says. Those of linear gold(I) were 11 to 38% too small, and those of square-planar gold(III) up to 1.9 mm/s off, most of all where the measured one is near zero.", "At Rh and Zn, a coarser mesh of k-points may change the gradient by up to a quarter, or by 0.04 × 10²¹ V/m² where it is small.", "The remaining notes are on the crystal's structure and ground state.", "The crystal lies 33 meV per atom above another structure of this formula, one from OQMD in space group P4/mmm."]}, "run_times": {"this_property": ["r²SCAN single point with electric field gradients (4 atoms, 18,000 k-points): 1.9 min on 4 vCPUs (Intel Xeon).", "r²SCAN single point with electric field gradients on a coarser k-mesh as a check (4 atoms, 6,912 k-points): 27 s on 4 vCPUs (Intel Xeon).", "r²SCAN single point (4 atoms, 3,888 k-points): 32 s on 4 vCPUs (Intel Xeon).", "Together these used 11 vCPU-minutes."]}}